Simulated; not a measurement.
{"formula": "Hf3NbO", "space_group": "Pm-3m", "property": "electric field gradients and quadrupole couplings", "method": {"name": "r²SCAN", "program": "dft", "known_error": "In our tests on 74 crystals, 83 quadrupole couplings of various elements lay typically 10% from the measured ones, and within 25% four times in five, though small ones can be far off."}, "notes": ["The gradients are for atoms at rest. Vzz is the tensor's principal value of largest size. A coupling is the size of eQVzz/h, for the isotope's tabulated quadrupole moment Q (Stone, IAEA, INDC(NDS)-0833, 2021).", "Spin–orbit coupling is left out, which can move the gradients at and beside Hf. In our tests it moved some heavy elements' by next to nothing, and Bi's in Bi₂Se₃ by over half."], "values": {"sites": {"Hf": {"Vzz_1e21_V_per_m2": 10.9, "asymmetry": 0.0, "Vzz_axis": "along ⟨100⟩ (towards a neighbouring O)", "isotope": "177Hf", "quadrupole_coupling_size_MHz": 887, "highest_NQR_line_MHz": 190}, "Nb": {"Vzz_1e21_V_per_m2": 0.0}, "O": {"Vzz_1e21_V_per_m2": 0.0}}}, "structure": {"cell": {"a": 4.442}, "sites": [["Hf", "3c", 0, 0.5, 0.5], ["Nb", "1a", 0, 0, 0], ["O", "1b", 0.5, 0.5, 0.5]], "relaxed_in": "r²SCAN", "starting_structure": "a calculated one from the Alexandria database"}, "ground_state": {"method": "r²SCAN", "program": "dft", "energy_above_hull_meV_per_atom": 87, "magnetic_order": "none"}, "notes_on_the_results": {"notes": ["Among the atoms of Hf, Vzz lies along 3 different directions."]}, "run_times": {"this_property": ["r²SCAN single point with electric field gradients, 2 runs (5 atoms): 13 s (2,000 k-points) and 22 s (4,394 k-points) on 4 vCPUs (AMD EPYC)."]}}